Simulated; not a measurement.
{"formula": "FeSb4", "space_group": "C222_1", "property": "magnetic ground state among collinear orders", "method": {"name": "r²SCAN", "program": "dft", "known_error": "On insulators without a U in our tests, it told rightly whether a magnet has a net moment or is an antiferromagnet in 124 of 135, missed measured ordered moments by 0.4 μB on average, and gave an order to 9 of 22 that really have none. Its competing phases and elements may have used any of our builds. Put on one zero, their energies agreed within 0.13 meV per atom in nine of ten, but about one magnetic run in fifty ended in another state."}, "notes": ["The values leave out spin–orbit coupling.", "r²SCAN puts the magnetic metals Cr, Fe and Co too low in energy beside many of their compounds, so one that has been made can seem unstable, most of all where that element is among its competing phases."], "caution": "Some of these results are doubtful; see the notes after them.", "structure": {"cell": {"a": 6.025, "b": 12.193, "c": 6.576}, "sites": [["Fe", "4b", 0, 0.1854, 0.25], ["Sb", "8c", 0.185, 0.1955, 0.6098], ["Sb", "8c", 0.2313, 0.4714, 0.7095]], "relaxed_in": "r²SCAN", "starting_structure": "a guess, made by putting other elements into another crystal's structure, and relaxing or resizing it with learned potentials"}, "values": {"magnetic_order": "none", "kind_of_order_is_decided_in_this_method": true, "net_moment_μB_per_formula_unit": 0.0}, "ground_state": {"method": "r²SCAN", "program": "dft", "energy_above_hull_meV_per_atom": 116}, "notes_on_the_results": {"notes": ["No moments survive from a start with parallel spins.", "In r²SCAN, a gap as narrow as this crystal's is often half the real one, or less."]}}